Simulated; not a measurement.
{"formula": "RbLi3Se2", "space_group": "C2/m", "property": "refractive index and optical absorption", "method": {"name": "r²SCAN by independent particles, moved to HSE06's gap, without excitons, local fields, phonons or spin–orbit coupling", "program": "dft", "known_error": "In our tests on 54 crystals with direct gaps over 1.2 eV, it missed the refractive index measured below the gap by 3% on average, while Abbe numbers were about a quarter too high, and absorption near the edge was often only half the measured."}, "notes": ["The onsets share the error of HSE06's gap. In our tests on 150 semiconductors to which it gave 1 to 4 eV, HSE06 missed the measured gap by 0.3 eV on average, and was up to about 1 eV too narrow in ionic ones.", "The remaining notes are on the crystal's structure and ground state.", "The gap in r²SCAN is typically 20 to 30% too narrow, by our tests."], "values": {"refractive_index_at_long_wavelengths": 1.97, "electronic_permittivity": 3.9, "refractive_index_at_589_nm": 2.06, "refractive_index_at_589_nm_by_polarisation": {"nearly perpendicular to the bc plane": 2.05, "along b": 2.05, "at 3° from c": 2.07}, "birefringence_at_long_wavelengths": 0.012, "birefringence_at_589_nm": 0.018, "abbe_number": 16, "onset_of_direct_absorption_at_1_per_μm_eV": 3.62, "onset_above_band_gap_eV": 0.11, "onset_of_direct_absorption_at_10_per_μm_eV": 4.47, "direct_absorption_at_589_nm_per_μm": 0, "efficiency_of_an_ideal_solar_cell_0.5_μm_thick_by_direct_absorption_percent": 0.8}, "structure": {"cell": {"a": 16.7, "b": 4.345, "c": 8.515, "beta": 114.63}, "sites": [["Rb", "4i", 0.1309, 0, 0.0432], ["Li", "4i", 0.0623, 0, 0.394], ["Li", "4i", 0.3111, 0, 0.5411], ["Li", "4i", 0.4018, 0, 0.3626], ["Se", "4i", 0.1976, 0, 0.6659], ["Se", "4i", 0.477, 0, 0.7352]], "relaxed_in": "r²SCAN", "starting_structure": "a calculated one, made by putting other elements into a structure from the Materials Project or the Crystallography Open Database and relaxing it with the learned potential PET-OMat"}, "ground_state": {"method": "r²SCAN", "program": "dft", "energy_above_hull_meV_per_atom": 38, "magnetic_order": "none"}, "notes_on_the_results": {"notes": ["Every transition is moved up by 0.31 eV, which makes the least direct gap 3.52 eV, as in HSE06. That is also its band gap, to within 0.02 eV.", "The transition across r²SCAN's least direct gap, at Γ, is allowed: its Kane energy 2|p|²/m is 2.30 eV, as a mean over polarisations.", "Some polarisation reaches 1 per μm at 3.54 eV, and at 3.94 eV all of them do, a spread of 0.40 eV. The first polarisation lies at 36° from c and the last at 4° from a, 83° apart.", "Up to 11 eV, the mean ε₂, smoothed by 0.1 eV, has a peak of 6.7 at 5.6 eV."]}, "run_times": {"this_property": ["HSE06 single point with band energies (12 atoms, 30 k-points, bands at 5 k-points): 19 s on 16 vCPUs (Intel Xeon).", "r²SCAN single point with independent-particle optics (12 atoms, 64 k-points, 32-point k-mesh for the optics, 103 bands, k·p interpolation between the k-points): 55 s on 4 vCPUs (Intel Xeon).", "r²SCAN single point with independent-particle optics (12 atoms, 64 k-points, 1 k-point for the optics, 24 empty bands): 21 s on 4 vCPUs (Intel Xeon).", "Together these used 10 vCPU-minutes."]}}